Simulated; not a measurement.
{"formula": "CrMn2AsN", "space_group": "I-42m", "property": "band gap", "method": {"name": "HSE06, without phonons or spin–orbit coupling", "program": "dft", "known_error": "In our tests HSE06 left no gap in two magnets that are measured to have one of about 1 eV or more."}, "notes": ["The calculation keeps the crystal's symmetry, so it could miss a gap that needs orbitals or charges to order, or atoms to pair.", "The remaining notes are on the crystal's structure and ground state.", "A non-collinear magnetic order, of which none was calculated, may be lower.", "r²SCAN can give a metal moments that are too large, or that the real one lacks, and can choose the wrong order.", "r²SCAN's large moments on Mn made several metals' volumes over 5% too large in our tests."], "caution": "The crystal's structure or ground state is in some doubt; see the notes after the results.", "structure": {"cell": {"a": 5.633, "c": 8.401}, "sites": [["Cr", "4c", 0, 0.5, 0], ["Mn", "8i", 0.2029, 0.2029, 0.2376], ["As", "2a", 0, 0, 0], ["As", "2b", 0, 0, 0.5], ["N", "4d", 0, 0.5, 0.25]], "relaxed_in": "r²SCAN", "starting_structure": "a calculated one, made by putting other elements into a structure from the Materials Project or the Crystallography Open Database and relaxing it with the learned potential PET-OMat"}, "values": {"band_gap_eV": 0.0}, "ground_state": {"method": "r²SCAN", "program": "dft", "energy_above_hull_meV_per_atom": 105, "band_gap_eV": 0.0, "magnetic_order": "antiferromagnetic"}, "notes_on_the_results": {"notes": ["The remaining notes are on the crystal's structure and ground state.", "The crystal's relaxation began in space group I4/mcm with 10 atoms in the primitive cell, and didn't keep that symmetry.", "Against the structure on which the magnetic orders were first compared, the lowest one's relaxation strains the crystal by up to 2.7% and shifts atoms by up to 0.15 Å."]}, "run_times": {"this_property": ["HSE06 single point with band energies (20 atoms, 64 k-points, bands at 5 k-points, spin-polarised): 2.2 min on 16 vCPUs (AMD EPYC).", "HSE06 single point with band energies (20 atoms, 64 k-points, bands at 5 k-points, spin-polarised): 84 s on 32 vCPUs (AMD EPYC).", "PBEsol+U single point, 2 runs (20 atoms, 8 k-points, spin-polarised): 8 to 12 s each on 4 vCPUs (AMD EPYC).", "PBEsol+U search for the lowest filling of the orbitals (20 atoms, 8 k-points, spin-polarised, light settings): 10 s on 4 vCPUs (AMD EPYC).", "Together these used 83 vCPU-minutes."]}}